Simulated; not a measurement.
{"formula": "Na2Mn2Se3", "space_group": "C2/c", "property": "Bader charges", "method": {"name": "r²SCAN, with Bader's analysis of the density", "program": "our DFT code", "known_error": "In our tests on over 100 crystals, our DFT code's and VASP's mean charges of an element differed by 0.01 e in the median, and by about 0.3 e at most, in perchlorates, where our DFT code's match a calculation with all the electrons."}, "notes": ["Sites are numbered by element in the order of the structure's list, and are given only where an element's atoms differ by 0.05 e or more.", "A Bader charge is not an oxidation state: in a salt it's usually smaller, and in an alloy it also counts how the atoms share the space.", "Our own script averages the atoms' charges, and gives any maximum of the density on a bond between two like atoms of a non-metal or metalloid to those atoms.", "The remaining notes are on the crystal's structure and ground state.", "A non-collinear magnetic order, of which none was calculated, may be lower.", "r²SCAN can choose the wrong magnetic order, or give one to a crystal that really has none."], "caution": "The crystal's structure or ground state is in some doubt; see the notes after the results.", "values": {"mean_charges_e": {"Na": 0.86, "Mn": 1.07, "Se": -1.28}, "charges_of_unlike_sites_e": {"Se1": -1.3, "Se2": -1.24, "Se3": -1.3}, "mean_basin_volumes_Å3": {"Na": 10.0, "Mn": 15.1, "Se": 39.7}}, "structure": {"cell": {"a": 15.432, "b": 13.788, "c": 7.181, "beta": 117.39}, "sites": [["Na", "4e", 0, 0.068, 0.25], ["Na", "4e", 0, 0.7819, 0.25], ["Na", "8f", 0.1062, 0.416, 0.6443], ["Mn", "8f", 0.1883, 0.2392, 0.2658], ["Mn", "8f", 0.2124, 0.0782, 0.7935], ["Se", "8f", 0.1099, 0.3842, 0.0486], ["Se", "8f", 0.1322, 0.2193, 0.5466], ["Se", "8f", 0.1499, 0.0757, 0.0703]], "relaxed_in": "r²SCAN", "starting_structure": "a calculated one from the Materials Project"}, "ground_state": {"method": "r²SCAN", "program": "our DFT code", "energy_above_hull_meV_per_atom": 0, "magnetic_order": "antiferromagnetic"}, "notes_on_the_results": {"notes": ["The remaining notes are on the crystal's structure and ground state.", "Without a U, the gap in r²SCAN of a compound with moments on an open d shell can be several times too narrow."]}, "run_times": {"this_property": ["Our DFT code, r²SCAN single point with Bader charges (56 atoms, 48 k-points, spin-polarised): 9.3 min on 16 vCPUs (AMD EPYC)."]}}